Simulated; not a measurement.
{"formula": "In12GaBi3", "space_group": "P4/mmm", "property": "optical response and colour of a metal", "method": {"name": "r²SCAN", "program": "dft", "known_error": "In our tests on 21 metals, its reflectance near 633 nm missed the measured one by 4 percentage points in the median, but by 19 to 28 in copper, TiN and AuAl₂, and in an earlier test by 38 in VN."}, "notes": ["The spectrum is that of independent particles, without local fields or spin–orbit coupling. The free electrons' damping isn't calculated, but taken as 0.1 eV. The transitions between bands are smeared by 0.1 eV, and their lifetimes, which would smooth peaks and dips, are left out.", "A reflectance is a flat surface's at normal incidence, and the colour is that of its mirror reflection in daylight. They and ε are means over polarisations. The film is free-standing and has that mean ε, and the sunlight is AM1.5G. The sphere is far smaller than the wavelength, and a value for a range is a mean over photon energy. The dip is the lowest clear local minimum from 390 to 750 nm, and its place is only rough.", "The lowest plasmon is taken as the first energy at which ε₁ rises through zero with an ε₂ under 2, or under 5 if that zero is sharp. The strongest peak of energy loss can lie far higher. Over 8 eV ε₁ often grazes zero, so the plasmon can be many eV wide, and another zero could have counted. Its energy hasn't been tested against measurement."], "values": {"unscreened_plasma_energy_of_free_electrons_eV": 6.48, "least_unscreened_plasma_energy_over_polarisations_eV": 6.38, "polarisation_of_plasmon_and_onset": "none, as they are those of the mean ε", "lowest_plasmon_eV": 11.19, "interband_onset_eV": null, "reflectance_percent": {"450 nm": 82, "550 nm": 80, "633 nm": 82, "650 nm": 83}, "permittivity_at_633_nm": {"ε1": -29, "ε2": 21}, "dip_in_reflectance": {"wavelength_nm": 580, "reflectance_percent": 79}, "interband_ε2": {"0.5 eV": 201, "0.75 eV": 115, "1 eV": 68, "1.25 eV": 48, "1.5 eV": 34, "2 eV": 20, "3 eV": 9.3, "5 eV": 1.6}, "plasmonic_quality_−ε1/ε2_at_633_nm": 1.4, "colour_CIELAB": {"L*": 92, "a*": 0, "b*": -1, "C*": 1}, "sunlight_absorbed_by_an_opaque_piece_percent": 15, "daylight_through_a_10_nm_film_percent": 13, "width_of_hyperbolic_range_eV": 0.0, "absorption_of_a_small_sphere_in_water_um2_per_um3": {"400 to 700 nm": 6.4, "700 to 1350 nm": 1.4}, "mean_interband_ε2_from_800_to_2500_nm": 83}, "structure": {"cell": {"a": 4.973, "c": 17.691}, "sites": [["In", "1a", 0, 0, 0], ["In", "1b", 0, 0, 0.5], ["In", "2g", 0, 0, 0.2473], ["In", "4i", 0, 0.5, 0.1134], ["In", "4i", 0, 0.5, 0.3714], ["Ga", "1c", 0.5, 0.5, 0], ["Bi", "1d", 0.5, 0.5, 0.5], ["Bi", "2h", 0.5, 0.5, 0.2361]], "relaxed_in": "r²SCAN", "starting_structure": "a calculated one from the Alexandria database"}, "ground_state": {"method": "r²SCAN", "program": "dft", "energy_above_hull_meV_per_atom": 92, "magnetic_order": "none"}, "notes_on_the_results": {"notes": ["The free electrons' plasma energy is 6.48 eV (6.4 across c and 6.7 along c). With the transitions between bands, the lowest plasmon lies at 11.19 eV, where the mean ε₁ rises through zero and ε₂, with the free electrons' part, is 0.18.", "The mean ε₂ of the transitions between bands is already over 1 at 0.3 eV, the lowest energy that is looked at, so no onset is given. A clear window, in which it stays under 1 just above the plasmon, is looked for only where the plasmon lies under 5 eV.", "The absorption of a small sphere of it in water has no strong, clear peak between 0.5 and 5 eV, but rises to 73 μm² per μm³ by 5 eV. The sphere's plasmon needs ε₁ near −3.5 and a small ε₂."]}, "run_times": {"this_property": ["r²SCAN single point with independent-particle optics (16 atoms, 144 k-points, 230 bands, k·p interpolation between the k-points): 2.4 min on 4 vCPUs (AMD EPYC)."]}}